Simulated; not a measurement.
{"formula": "SnGe7Te8", "space_group": "R3m", "property": "piezoelectric response", "method": {"name": "r²SCAN+rVV10, from the Berry phases and stresses of strained cells, the Born charges and the vibrations at Γ, at 0 K, with the response to a field in r²SCAN", "program": "dft", "known_error": "In our tests of r²SCAN on three crystals like wurtzite, d₃₃ was 2 to 20% from the measured one, and a soft crystal's coefficients, or those whose electrons' and atoms' parts largely cancel, can be much further off."}, "notes": ["Those differ slightly, which adds to the error of any difference between the runs, and can by itself fail a check.", "The coefficients are the independent ones of one domain, in Voigt's notation, with x along a and y in the plane of a and b. e is for a held strain, and d for a free crystal.", "The remaining notes are on the crystal's structure and ground state.", "The ground state's two gaps alone don't show whether spin–orbit coupling has inverted the bands."], "caution": "Some of these results are doubtful; see the notes after them.", "structure": {"cell": {"a": 8.415, "c": 21.837}, "sites": [["Sn", "3a", 0, 0, 0], ["Ge", "3a", 0, 0, 0.4979], ["Ge", "9b", 0.1672, 0.8328, 0.3267], ["Ge", "9b", 0.1662, 0.8338, 0.8279], ["Te", "3a", 0, 0, 0.2611], ["Te", "3a", 0, 0, 0.7614], ["Te", "9b", 0.1619, 0.8381, 0.5923], ["Te", "9b", 0.1685, 0.8315, 0.0964]], "relaxed_in": "r²SCAN+rVV10", "starting_structure": "an ordered model of a disordered alloy, made by putting other elements into a structure from the Materials Project or the Crystallography Open Database and relaxing it with the learned potential PET-OMat"}, "values": {"largest_longitudinal_e_C_per_m2": 2.66, "largest_longitudinal_d_pC_per_N": 79.1, "largest_shear_d_pC_per_N": 154, "size_of_hydrostatic_d_pC_per_N": 34.6, "largest_longitudinal_g_mV_m_per_N": 124, "largest_thickness_coupling_k2_percent": 18.6, "largest_shear_thickness_coupling_k2_percent": 25.6, "largest_clamped_film_e31f_C_per_m2": 3.07, "largest_harvesting_figure_GPa": 8.5, "e_C_per_m2": {"e15": -2.61, "e22": 0.6, "e31": 0.17, "e33": -1.83}, "d_pC_per_N": {"d15": -129, "d22": 42.0, "d31": 12.8, "d33": -60.2}, "elastic_constants_GPa": {"C11": 95.2, "C12": 19.0, "C13": 21.4, "C33": 39.4, "C44": 33.4, "C14": -20.2}}, "ground_state": {"method": "r²SCAN+rVV10", "program": "dft", "energy_above_hull_meV_per_atom": 30, "magnetic_order": "none"}, "notes_on_the_results": {"notes": ["The longitudinal e is largest in size along (x, y, z) = (0.00, −0.75, 0.66), at −2.66 C/m². Of that, +0.26 comes from the electrons with the atoms held, and −2.92 from the atoms' shifts, to which the vibration at 94 cm⁻¹ (59% Ge and 40% Te, by kinetic energy) gives −1.77.", "A plate's most nearly longitudinal thickness vibration has a coupling k² of up to 18.6%, with the plate's normal along c. Along it, the static permittivity with the cell held is 41.7, and the stiffness against stretching is 39 GPa. A shear thickness vibration's k² is up to 25.6%, with the normal along a. Its motion is along (x, y, z) = (0.00, 0.73, 0.68), with an e of 2.22 C/m² in size and a stiffness at zero field of 15.8 GPa. The static permittivity along that normal is 103.", "In a film that its substrate holds in the plane, the transverse coefficient e₃₁,f, which is the charge on its faces for a stretch in the plane, is up to 3.07 C/m² in size, with the film's normal along (x, y, z) = (0.00, −0.99, 0.17). With that normal, e₃₁,f is +3.07 C/m² for a stretch along (x, y, z) = (1.00, 0.00, 0.00), against +0.72 for one across that. Of the +3.07, +1.03 comes from the electrons with the atoms held, and +2.04 from the atoms' shifts, to which the vibration at 94 cm⁻¹ (59% Ge and 40% Te, by kinetic energy) gives +1.58. The harvesting figure e₃₁,f²/ε is up to 8.5 GPa, with the normal along (x, y, z) = (0.00, −0.92, 0.39), where e₃₁,f is 2.97 C/m² in size and the film's relative permittivity is 116.", "In size, the largest longitudinal d is 79.1 pC/N, along (x, y, z) = (0.00, −0.81, 0.58). The largest voltage coefficient g of a plate with electrodes on its faces, which is d over the free crystal's permittivity, both along its normal, is 124 mV m/N, along c. The largest shear coefficient of any cut is 154 pC/N in size, with the field along a, and the shear in a plane that contains the field. The hydrostatic coefficient, which is the polarisation that an equal pressure on all sides gives, is 34.6 pC/N in size. For a field along the polar axis, in whichever sense gives the larger result, the least of the three principal strain coefficients is −12.8 pC/N.", "Spin–orbit coupling may invert the bands, and these values, which leave it out, could then be far off.", "The remaining notes are on the crystal's structure and ground state.", "In r²SCAN+rVV10, a gap as narrow as this crystal's is often half the real one, or less."]}, "run_times": {"this_property": ["r²SCAN+rVV10 finite-difference Γ-point phonons with their ground state (16 atoms, 108 k-points): 5.4 min on 16 vCPUs (AMD EPYC).", "r²SCAN DFPT permittivity and Born charges with their ground state (16 atoms, 108 k-points, 384-point k-mesh for the field's response in a reduced basis): 8.8 min on 16 vCPUs (AMD EPYC).", "r²SCAN DFPT permittivity and Born charges with their ground state (16 atoms, 7×7×7 k-mesh, 7×7×7 k-mesh for the density and further k-points of its own for the field's response): 6.8 min on 16 vCPUs (AMD EPYC).", "r²SCAN+rVV10 single point with Berry-phase polarisation, 5 runs (16 atoms, 6×6×6 k-mesh): 2.0 to 3.6 min each on 16 vCPUs (AMD EPYC), summing to 16 min.", "Together these used 9.7 vCPU-hours."]}}